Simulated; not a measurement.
{"formula": "U3Co2Si7", "space_group": "Cmmm", "property": "a calculation that gave no result", "of": {"calculation": "the Boltzmann equation for a magnet"}, "method": {"name": "An attempt at harmonic phonons and their coupling to each spin's electrons by linear response in PBEsol, without spin–orbit coupling, and then at the Boltzmann equation", "program": "dft"}, "notes": ["The remaining notes are on the crystal's structure and ground state.", "A partly filled 5f shell has several states in r²SCAN, and a calculation can end in one that is up to 0.1 eV per atom above the lowest, with another gap and another ranking of the magnetic orders. In our tests, r²SCAN's volumes for metals with moments on uranium ran from 4% too small to 7% too large.", "DFT can miss strong correlation in the 5f bands of uranium, so the real states at the Fermi level may be quite different.", "r²SCAN can give a metal moments that are too large, or that the real one lacks, and can choose the wrong order."], "caution": "The crystal's structure or ground state is in some doubt; see the notes after the results.", "structure": {"cell": {"a": 3.961, "b": 24.695, "c": 4.017}, "sites": [["U", "2a", 0, 0, 0], ["U", "4j", 0, 0.3163, 0.5], ["Co", "4i", 0, 0.1289, 0], ["Si", "2c", 0.5, 0, 0.5], ["Si", "4i", 0, 0.2213, 0], ["Si", "4i", 0, 0.4134, 0], ["Si", "4j", 0, 0.0872, 0.5]], "relaxed_in": "r²SCAN", "starting_structure": "a calculated one from the Materials Project"}, "ground_state": {"method": "r²SCAN", "program": "dft", "energy_above_hull_meV_per_atom": 0, "magnetic_order": "antiferromagnetic"}, "notes_on_the_results": {"notes": ["It was stopped before it finished.", "The remaining notes are on the crystal's structure and ground state.", "The ground state's moments on uranium are the spins alone, without the orbital moments that spin–orbit coupling brings. The real moments on uranium, and their order, may be quite different, and in many such metals they vanish.", "In its magnetic order, a distortion strains the crystal by up to 0.4% and shifts atoms by up to 0.08 Å, which is averaged out in the structure that is given."]}, "run_times": {"this_calculation": ["PBEsol single point (24 atoms, 36 k-points, spin-polarised): 44 s on 4 vCPUs (Intel Xeon).", "PBEsol single point (24 atoms, 320 k-points, spin-polarised): 60 s on 16 vCPUs (Intel Xeon).", "PBEsol relaxation (24 atoms, 120 k-points, spin-polarised, 7 steps): 3.2 min on 16 vCPUs (Intel Xeon).", "PBEsol DFPT electron–phonon coupling with its ground state and Boltzmann resistivity, unfinished (24 atoms, 162 k-points, 6-point q-mesh, spin-polarised): 20 h on 60 vCPUs (Intel Xeon).", "Together these used 1201 vCPU-hours."]}}